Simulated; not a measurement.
{"formula": "KTlCaCl6", "space_group": "P-31c", "property": "relaxed structure and formation energy", "method": {"name": "r²SCAN+rVV10", "program": "our DFT code"}, "notes": ["A learned potential took the relaxation's first steps, and DFT finished it. No distortion of lower symmetry was looked for, except any that an order of spins or orbitals brings, so the crystal may be unstable against one.", "The values with spin–orbit coupling rest on a further run, with no atom moved. All the others leave it out. In our tests on six compounds, our DFT code and VASP differed by 0.01 eV per atom on average in the coupling's effect on the formation energy.", "The hull is built from a list of measured and predicted phases of these elements, in the same method. Most of those were relaxed by a learned potential and then loosely by DFT, which in a few left the potential's cell as it was.", "Without spin–orbit coupling, which lowers free atoms of Tl, Pb, Bi and Po, the cohesive energy is too high.", "The formation energy is relative to bcc K, hcp Tl, fcc Ca and Cl₂ molecules.", "Our list of phases has no other structure of this formula, so none was compared.", "The gap of a halide in r²SCAN+rVV10 is typically 25 to 35% too narrow, by our tests."], "structure": {"cell": {"a": 6.934, "c": 13.007}, "sites": [["K", "2b", 0, 0, 0], ["Tl", "2c", "1/3", "2/3", 0.25], ["Ca", "2d", "2/3", "1/3", 0.25], ["Cl", "12i", 0.0137, 0.3751, 0.134]], "relaxed_in": "r²SCAN+rVV10", "before_relaxation": {"source": "a calculated one from the Alexandria database", "space_group": "P-31c", "cell": {"a": 7.045, "c": 13.619}, "sites": [["K", "2b", 0, 0, 0], ["Tl", "2c", "1/3", "2/3", 0.25], ["Ca", "2d", "2/3", "1/3", 0.25], ["Cl", "12i", 0.0126, 0.3755, 0.1382]]}}, "values": {"formation_energy_eV_per_atom": -1.871, "energy_above_hull_meV_per_atom": 14, "cohesive_energy_eV_per_atom": 3.36, "band_gap_eV": 3.03, "gap_is_direct": false, "least_direct_gap_eV": 3.06, "density_g_per_cm3": 3.04, "volume_Å3_per_atom": 30.09, "magnetic_order": "none", "formation_energy_with_spin_orbit_eV_per_atom": -1.861, "band_gap_with_spin_orbit_eV": 3.04, "least_direct_gap_with_spin_orbit_eV": 3.04, "dimensions_of_bonding": 3, "is_polar": false, "nearest_neighbours_Å": {"Tl–Cl": 2.61, "Ca–Cl": 2.73, "K–Cl": 3.09}, "neighbours": {"K": "6 Cl at 3.09 Å [KCl₆ octahedron]", "Tl": "6 Cl at 2.61 Å [TlCl₆ octahedron, angles 85 to 96°]", "Ca": "6 Cl at 2.73 Å [CaCl₆ octahedron, angles 80 to 96°]", "Cl": "1 Tl at 2.61 Å, 1 Ca at 2.73 Å and 1 K at 3.09 Å"}, "lowest_mixture_of_other_formulas": [{"formula": "KTlCl4", "space_group": "I4_1/a", "share_of_atoms": 0.667, "formation_energy_eV_per_atom": -1.424, "structure_is_from": "the Materials Project"}, {"formula": "CaCl2", "space_group": "Pbca", "share_of_atoms": 0.333, "formation_energy_eV_per_atom": -2.808, "structure_is_by_analogy": true}], "energy_above_that_mixture_meV_per_atom": 14}, "notes_on_the_results": {"notes": ["Through its 6 Cl, Tl shares edges with 3 Ca. Through its 6 Cl, Ca shares edges with 3 Tl. That count leaves out K.", "The CaCl₂ in the mixture lies 10 meV per atom below a measured form, which is in space group Pnnm (COD 1011280).", "No moments survive from a start with parallel spins.", "The band gap is indirect, from a point near k = (0.42, −0.21, 0.43) to Γ. The least direct gap lies at Γ. Here k is in the reciprocal axes of the conventional cell."], "on_the_method": {"known_error": "On compounds with a large volume per atom in our tests, it missed measured formation enthalpies by 0.06 eV per atom and volumes by 1.7% on average. Its competing phases and elements may have used any of our builds. Put on one zero, their energies agreed within 0.13 meV per atom in nine of ten, but about one magnetic run in fifty ended in another state."}}, "run_times": {"relaxation_and_ground_state": ["The learned potential PET-MAD, first guess at the structure, which DFT may not use (18 atoms): 16 s on 4 vCPUs (AMD EPYC).", "Our DFT code, r²SCAN+rVV10 single point, 3 runs (18 atoms): from 14 s (12 k-points) to 39 s (32 k-points, spin-polarised) on 4 vCPUs (Intel Xeon), summing to 85 s.", "Our DFT code, r²SCAN+rVV10 relaxation (18 atoms, 32 k-points, 6 steps): 9 s on 16 vCPUs (AMD EPYC).", "Our DFT code, r²SCAN+rVV10 single point with band energies, 3 runs (18 atoms, 32 k-points): from 10 s (bands at 21 k-points) to 13 s (bands at 25 k-points) on 16 vCPUs (Intel Xeon), summing to 33 s.", "Our DFT code, r²SCAN+rVV10+SOC single point with band energies (18 atoms, 12 k-points, bands at 9 k-points): 13 s on 16 vCPUs (Intel Xeon).", "Together these used 21 vCPU-minutes."]}}